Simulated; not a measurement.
{"formula": "CrNi7", "space_group": "P4/mmm", "property": "Bader charges", "method": {"name": "r²SCAN, with Bader's analysis of the density", "program": "our DFT code", "known_error": "In our tests on over 100 crystals, our DFT code's and VASP's mean charges of an element differed by 0.01 e in the median, and by about 0.3 e at most, in perchlorates, where our DFT code's match a calculation with all the electrons."}, "notes": ["Sites are numbered by element in the order of the structure's list, and are given only where an element's atoms differ by 0.05 e or more.", "A Bader charge is not an oxidation state: in a salt it's usually smaller, and in an alloy it also counts how the atoms share the space.", "Our own script averages the atoms' charges, and gives any maximum of the density on a bond between two like atoms of a non-metal or metalloid to those atoms.", "Electrons between the atoms, as in an electride, count as an atom's unless the density has a maximum there.", "The remaining notes are on the crystal's structure and ground state.", "r²SCAN puts the magnetic metals Cr, Fe and Co too low in energy beside many of their compounds, so one that has been made can seem unstable, most of all where that element is among its competing phases.", "r²SCAN can give a metal moments that are too large, or that the real one lacks, and can choose the wrong order."], "values": {"mean_charges_e": {"Cr": 0.85, "Ni": -0.12}, "charges_of_unlike_sites_e": {"Ni1": 0.02, "Ni2": -0.14, "Ni3": -0.15}, "mean_basin_volumes_Å3": {"Cr": 9.6, "Ni": 10.9}}, "structure": {"cell": {"a": 4.968, "c": 3.489}, "sites": [["Cr", "1a", 0, 0, 0], ["Ni", "1c", 0.5, 0.5, 0], ["Ni", "2f", 0, 0.5, 0], ["Ni", "4k", 0.252, 0.252, 0.5]], "relaxed_in": "r²SCAN", "starting_structure": "a calculated one, made by putting other elements into a structure from the Materials Project or the Crystallography Open Database and relaxing it with the learned potential PET-OMat"}, "ground_state": {"method": "r²SCAN", "program": "our DFT code", "energy_above_hull_meV_per_atom": 38, "magnetic_order": "ferrimagnetic"}, "run_times": {"this_property": ["Our DFT code, r²SCAN single point with Bader charges (8 atoms, 980 k-points, spin-polarised): 78 s on 4 vCPUs (AMD EPYC)."]}}